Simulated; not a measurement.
{"formula": "Ca2LaVN4", "space_group": "Pmn2_1", "property": "effective masses", "method": {"name": "r²SCAN without spin–orbit coupling or phonons, as the bare bands' conductivity masses, averaged over each edge's carriers at 300 K", "program": "The DFT code and BoltzTraP2 26.3.1", "known_error": "In our tests against HSE06 with spin–orbit coupling, r²SCAN's mean masses were 8% off for the electrons of 12 semiconductors and 13% off for the holes of nine, which were mostly too light."}, "notes": ["A carrier's mass is the harmonic mean over directions.", "The distance to the next band is the least at one k-point, among the states within 0.1 eV of the edge.", "Coordinates of k are in the reciprocal axes of the conventional cell.", "The remaining notes are on the crystal's structure and ground state.", "The gap in r²SCAN is typically 20 to 30% too narrow, by our tests."], "values": {"electron_mass_mₑ": 1.3, "electron_masses_by_direction_mₑ": {"along c": 0.85, "along b": 1.5, "along a": 1.9}, "electron_density_of_states_mass_mₑ": 1.4, "effective_density_of_conduction_states_at_300_K_per_cm3": 4e+19, "conduction_bottom_at": "zone-boundary point k = (0, 0.5, 0)", "distance_to_the_next_conduction_band_eV": 0.28, "hole_mass_mₑ": 1.9, "hole_masses_by_direction_mₑ": {"along a": 0.96, "along c": 2.2, "along b": 8.3}, "hole_density_of_states_mass_mₑ": 2.3, "effective_density_of_valence_states_at_300_K_per_cm3": 8.8e+19, "valence_top_at": "zone-boundary point k = (0, 0.5, 0)", "distance_to_the_next_valence_band_eV": 0.06}, "structure": {"cell": {"a": 7.384, "b": 6.689, "c": 5.369}, "sites": [["Ca", "4b", 0.2435, 0.1618, 0], ["La", "2a", 0, 0.3708, 0.498], ["V", "2a", 0, 0.6851, 0.0347], ["N", "2a", 0, 0.4117, 0.979], ["N", "2a", 0, 0.6952, 0.3654], ["N", "4b", 0.2119, 0.8107, 0.9446]], "relaxed_in": "r²SCAN", "starting_structure": "a calculated one from the Alexandria database"}, "ground_state": {"method": "r²SCAN", "program": "dft", "energy_above_hull_meV_per_atom": 54, "magnetic_order": "none"}, "run_times": {"this_property": ["r²SCAN single point with band energies, 5 runs (16 atoms, 54 k-points): from 9 s (bands at 48 k-points) to 30 s (bands at 320 k-points) on 16 vCPUs (AMD EPYC), summing to 1.8 min.", "BoltzTraP2, band interpolation and Boltzmann transport (16 atoms, 7 bands, 379 irreducible k-points): 5 s on 4 vCPUs (AMD EPYC).", "Together these used 30 vCPU-minutes."]}}